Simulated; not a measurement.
{"material": "amorphous Ge₂₅Te₃₈Se₃₇", "family": "selector and phase-change alloys", "design": {"base": "Te", "second": "Ge", "second_percent": 25, "third": "Se", "third_percent": 37, "fourth": null, "fourth_percent": 0}, "nominal_atomic_percent": {"Ge": 25.0, "Se": 37.0, "Te": 38.0}, "method": "One cell of this glass, which learned potentials quenched from the melt and DFT then relaxed. One cell's values scatter about the glass's. The melts were cooled under a load, which was chosen to bring six trial glasses near their measured densities. So fast a quench leaves more disorder than a real glass has, and the composition may really crystallise or unmix. VASP then calculated the cells in r²SCAN+rVV10 at one k-point, without spin. A cell counts as relaxed if no force is over 0.15 eV/Å. A learned potential proposes how the ions follow a strain or a field, and directions in which it slides are pinned. That can leave one cell's modulus a fifth too high. The moduli are Voigt's averages, an upper bound. Neighbours are counted within 0.4 Å of the sum of their covalent radii but not across four-membered rings, and their means are over the atoms. The mean bond length averages each kind of bond's median. The formation energy is from the elements' crystals and molecules, whose runs had their own cutoff and k-meshes, with no correction. The electrons' responses are plain r²SCAN's. The spectrum is of independent electrons on a finer mesh, with the empty bands raised by HSE06's shift. Tauc's line is fitted where α is 100,000 to 400,000 per cm. The index is at 1550 nm, from that spectrum alone. The index leaves out the defects' absorption, below the Tauc gap or under 0.25 eV in r²SCAN. A nearly gapless cell's index can be a fifth from the others'.", "check_against_measurements": {"summary": "Against measurements on chalcogenide films and glasses, this method's mean error, and its root-mean-square error in a change, were: density 3% low and 4% (32 cases, and 1 with no value); Young's modulus 14% low and 20% (32 cases); index 7% high and 11% (18 cases); dielectric constant κ 4% high and 24% (8 cases, and 2 with no value); Tauc gap 22% low and 29% (27 cases). Over amorphous materials of all sorts, they were 1% high and 2% for 50 bond lengths, and 1% high and 13% for 53 coordination numbers. Between like materials the Tauc gap did no better than predicting no change. There were too few cases to judge dielectric constant κ. No formation energy or thermal conductivity was compared.", "properties": {"density": {"bar": "met", "least_change_taken_as_resolved": "10%"}, "Young's modulus": {"bar": "missed, with an error in a change of 20%, against a bar of 13% and 44% for predicting no change", "least_change_taken_as_resolved": "22%"}, "refractive index": {"bar": "missed, with an error in a change of 11%, against a bar of 3.5% and 22% for predicting no change", "least_change_taken_as_resolved": "13%"}, "mean bond length": {"bar": "missed, with an error in a change of 2.7% among films, against a bar of 2% and 22% for predicting no change", "least_change_taken_as_resolved": "4%"}, "mean coordination number": {"bar": "missed, with an error in a change of 13% (15% among films), against a bar of 10% and 69% for predicting no change", "least_change_taken_as_resolved": "17%"}}, "failed": {"Tauc gap, between like materials": "an error in a change of 29%, against a bar of 9% and 24% for predicting no change"}}, "atoms_in_the_cell": {"Ge": 25, "Se": 37, "Te": 38}, "density_g_per_cm3": 4.759, "youngs_modulus_gpa": 14.073, "mean_coordination": 2.58, "mean_bond_length_angstrom": 2.525, "formation_energy_ev_per_atom": -0.075, "bulk_modulus_gpa": 12.758, "shear_modulus_gpa": 5.346, "failures": [], "structure_from_the_learned_potential": {"cubic_cell_side_angstrom": 14.919, "positions_angstrom": {"Ge": [[11.502, 6.743, 8.169], [9.94, 0.818, 2.004], [8.978, 4.182, 0.995], [0.694, 4.635, 0.603], [4.246, 6.447, 9.084], [3.218, 4.233, 3.235], [0.071, 6.138, 3.769], [3.864, 10.439, 0.145], [7.023, 9.933, 2.484], [14.581, 1.23, 14.433], [14.0, 14.777, 10.685], [4.829, 4.063, 6.381], [4.022, 8.861, 11.556], [1.776, 8.922, 8.341], [8.288, 13.512, 11.81], [11.283, 0.721, 4.7], [9.628, 5.373, 10.76], [11.324, 8.261, 10.154], [5.812, 11.869, 5.159], [7.712, 11.92, 6.753], [9.914, 9.955, 7.409], [10.855, 5.936, 13.945], [12.185, 14.179, 14.427], [13.38, 0.753, 7.475], [1.071, 9.8, 2.22]], "Se": [[14.836, 4.415, 13.272], [8.454, 1.896, 0.518], [1.087, 4.04, 4.309], [7.305, 8.696, 4.466], [0.137, 2.506, 1.488], [6.645, 12.217, 2.966], [9.069, 0.058, 4.12], [1.278, 1.446, 12.642], [14.538, 1.83, 9.173], [9.185, 7.718, 11.007], [9.9, 11.71, 5.823], [2.384, 11.568, 3.216], [14.215, 6.32, 1.543], [11.234, 10.469, 9.302], [2.401, 6.747, 7.627], [11.625, 4.888, 11.96], [3.454, 1.668, 0.561], [11.707, 2.142, 2.823], [2.942, 5.351, 1.142], [5.136, 8.88, 1.412], [7.657, 13.941, 8.041], [12.322, 1.508, 13.689], [14.408, 13.908, 0.306], [10.551, 7.939, 6.328], [11.433, 1.924, 6.725], [11.952, 12.664, 12.551], [10.514, 13.616, 1.092], [10.151, 4.828, 8.518], [1.845, 9.163, 0.036], [14.748, 0.313, 5.574], [7.684, 10.013, 8.152], [1.756, 9.112, 10.768], [12.981, 5.696, 4.999], [6.012, 5.289, 8.05], [11.326, 4.616, 0.954], [4.503, 5.659, 4.633], [5.329, 8.468, 9.636]], "Te": [[4.365, 13.974, 5.425], [6.813, 14.026, 13.913], [8.291, 1.97, 9.565], [2.588, 3.046, 7.313], [4.015, 1.481, 9.065], [8.228, 5.946, 14.107], [9.999, 0.42, 11.024], [3.373, 5.124, 11.256], [1.158, 12.998, 10.349], [7.709, 3.826, 11.561], [7.539, 5.305, 2.811], [9.182, 9.867, 1.042], [13.586, 10.738, 1.773], [6.347, 13.188, 10.062], [5.133, 3.053, 14.152], [4.899, 11.016, 12.707], [11.952, 8.302, 14.303], [5.63, 1.071, 12.353], [4.947, 9.409, 5.397], [0.634, 6.463, 11.796], [10.547, 7.978, 2.494], [4.499, 6.798, 13.104], [8.429, 4.229, 5.14], [4.414, 1.919, 2.896], [1.526, 8.206, 4.255], [9.695, 11.522, 12.773], [3.26, 13.873, 8.137], [2.816, 10.897, 7.059], [13.29, 8.554, 11.891], [12.391, 9.543, 3.897], [3.141, 12.741, 1.104], [2.4, 14.063, 12.592], [6.588, 2.251, 5.713], [12.558, 13.464, 8.608], [14.18, 9.213, 7.828], [14.825, 11.965, 7.461], [12.996, 13.701, 4.548], [13.85, 5.854, 7.409]]}}, "structure_relaxed_by_dft": {"cubic_cell_side_angstrom": 14.955, "positions_angstrom": {"Ge": [[11.584, 6.689, 8.193], [9.992, 0.712, 2.034], [9.12, 4.071, 1.089], [0.734, 4.658, 0.544], [4.28, 6.64, 9.024], [3.201, 4.255, 3.255], [0.015, 6.161, 3.681], [3.828, 10.567, 0.158], [6.979, 9.908, 2.46], [14.561, 1.308, 14.427], [14.026, 14.783, 10.831], [4.863, 4.153, 6.479], [3.887, 8.998, 11.588], [1.736, 9.031, 8.261], [8.431, 13.493, 11.778], [11.317, 0.718, 4.783], [9.661, 5.303, 10.813], [11.373, 8.232, 10.145], [5.88, 11.882, 5.164], [7.786, 11.907, 6.721], [9.969, 9.922, 7.408], [10.913, 5.941, 14.053], [12.221, 14.214, 14.455], [13.382, 0.796, 7.637], [1.032, 9.873, 2.198]], "Se": [[0.048, 4.456, 13.226], [8.534, 1.812, 0.536], [1.052, 4.1, 4.3], [7.295, 8.673, 4.426], [0.048, 2.573, 1.461], [6.672, 12.208, 2.945], [9.127, 14.933, 4.168], [1.271, 1.489, 12.665], [14.467, 1.874, 9.392], [9.218, 7.659, 10.971], [9.981, 11.64, 5.78], [2.388, 11.566, 3.25], [14.3, 6.389, 1.413], [11.235, 10.453, 9.338], [2.364, 6.825, 7.637], [11.669, 4.915, 12.045], [3.329, 1.667, 0.599], [11.753, 2.064, 2.847], [2.983, 5.351, 1.139], [5.049, 8.934, 1.381], [7.762, 13.942, 8.005], [12.255, 1.525, 13.75], [14.468, 14.013, 0.263], [10.537, 7.853, 6.383], [11.431, 1.94, 6.802], [12.111, 12.641, 12.612], [10.573, 13.561, 1.078], [10.364, 4.695, 8.623], [1.78, 9.337, 14.938], [14.765, 0.35, 5.74], [7.728, 9.983, 8.114], [1.628, 9.176, 10.719], [12.931, 5.633, 4.856], [6.096, 5.62, 7.939], [11.456, 4.58, 0.993], [4.528, 5.661, 4.646], [5.196, 8.728, 9.642]], "Te": [[4.369, 13.938, 5.45], [7.001, 14.023, 13.912], [8.342, 1.935, 9.549], [2.68, 3.183, 7.581], [4.174, 1.418, 9.08], [8.291, 5.834, 14.257], [10.096, 0.412, 11.027], [3.362, 5.284, 11.155], [1.161, 12.993, 10.464], [7.759, 3.713, 11.597], [7.738, 5.244, 2.924], [9.082, 9.784, 0.941], [13.59, 10.851, 1.815], [6.461, 13.228, 10.049], [5.072, 2.986, 14.2], [4.787, 11.149, 12.726], [11.995, 8.327, 14.392], [5.654, 1.027, 12.427], [4.971, 9.45, 5.456], [0.588, 6.594, 11.774], [10.547, 7.949, 2.358], [4.413, 6.92, 13.084], [8.471, 4.174, 5.319], [4.314, 1.903, 2.922], [1.472, 8.228, 4.19], [9.849, 11.51, 12.749], [3.307, 13.854, 8.178], [2.687, 10.992, 6.86], [13.298, 8.649, 11.916], [12.354, 9.508, 3.82], [3.167, 12.833, 1.205], [2.376, 14.15, 12.7], [6.584, 2.26, 5.914], [12.559, 13.507, 8.725], [14.179, 9.241, 7.645], [14.807, 12.03, 7.557], [13.037, 13.73, 4.757], [13.874, 5.817, 7.228]]}}, "run_times": ["melt and quench on a learned NEP in LAMMPS, and an anneal on PET-MAD-S 1.6, 6 runs (100 atoms): 906 to 1,123 s each on 4 vCPUs (AMD EPYC).", "r²SCAN+rVV10 relaxation in VASP, 6 runs (100 atoms): 674 to 3,241 s each on 16 vCPUs (AMD EPYC, Intel Xeon).", "r²SCAN response to a field in VASP, 2 runs (100 atoms): 2,198 to 3,777 s each on 16 vCPUs (AMD EPYC, Intel Xeon).", "r²SCAN+rVV10 force constants in VASP, 2 runs (100 atoms): 802 to 877 s each on 16 vCPUs (AMD EPYC, Intel Xeon).", "r²SCAN+rVV10 elastic constants in VASP, 6 runs (100 atoms): 788 to 1,687 s each on 16 vCPUs (AMD EPYC, Intel Xeon).", "HSE06 levels in VASP, 4 runs (100 atoms): 249 to 270 s each on 16 vCPUs (AMD EPYC, Intel Xeon).", "r²SCAN optical spectrum in VASP, 4 runs (100 atoms): 708 to 762 s each on 16 vCPUs (AMD EPYC, Intel Xeon).", "r²SCAN response to a field in VASP, with no result, 2 runs: 8,082 to 12,238 s each on 16 vCPUs (AMD EPYC)."]}